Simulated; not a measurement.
{"formula": "Rb2SmYTe4", "space_group": "P2/m", "property": "effective masses", "method": {"name": "r²SCAN+rVV10 without spin–orbit coupling or phonons, as the bare bands' conductivity masses, averaged over each edge's carriers at 300 K", "program": "Our DFT code and BoltzTraP2 26.3.1", "known_error": "We have no test with 4f electrons in the core, and in our tests against HSE06 with spin–orbit coupling, r²SCAN's mean masses were 8% off for the electrons of 12 semiconductors and 13% off for the holes of nine, which were mostly too light."}, "notes": ["A carrier's mass is the harmonic mean over directions.", "The distance to the next band is the least at one k-point, among the states within 0.1 eV of the edge.", "Spin–orbit coupling on its heavy atoms can change the masses markedly.", "Real 4f levels, which are left out, can lie within the gap, and then take the place of a band edge.", "Spin–orbit coupling splits a degenerate valence top, and can make the holes' density-of-states mass lighter.", "Coordinates of k are in the reciprocal axes of the conventional cell.", "The remaining notes are on the crystal's structure and ground state.", "Sm is calculated as trivalent, with its 4f electrons held in the core, so their moment and levels are left out. Its PAW file is pslibrary's, regenerated with an added f projector that was set by agreement with VASP.", "Sm's empty 4f level may really lie below the conduction band, and narrow the gap.", "The gap in r²SCAN+rVV10 is typically 20 to 30% too narrow, by our tests.", "With spin–orbit coupling a gap in r²SCAN+rVV10 is usually too narrow, so it needn't be nearer the real one than the gap without.", "The ground state's values with spin–orbit coupling are our DFT code's without it, plus the changes that VASP finds in r²SCAN, since our DFT code can't add it with our PAW files that hold 4f electrons in the core."], "caution": "The crystal's structure or ground state is in some doubt; see the notes after the results.", "values": {"electron_mass_mₑ": 0.51, "electron_masses_by_direction_mₑ": {"along b": 0.43, "along a": 0.46, "normal to the ab plane": 0.74}, "electron_density_of_states_mass_mₑ": 1.2, "effective_density_of_conduction_states_at_300_K_per_cm3": 3.4e+19, "conduction_bottom_at": "zone-boundary point k = (0.5, 0.5, −0.5)", "distance_to_the_next_conduction_band_eV": 0.01, "hole_mass_mₑ": 0.54, "hole_masses_by_direction_mₑ": {"along b": 0.38, "along a": 0.39, "normal to the ab plane": 2.5}, "hole_density_of_states_mass_mₑ": 1.1, "effective_density_of_valence_states_at_300_K_per_cm3": 2.8e+19, "valence_top_at": "Γ", "distance_to_the_next_valence_band_eV": 0.0}, "structure": {"cell": {"a": 7.833, "b": 4.522, "c": 8.835, "beta": 107.19}, "sites": [["Rb", "1a", 0, 0, 0], ["Rb", "1e", 0.5, 0.5, 0], ["Sm", "1f", 0, 0.5, 0.5], ["Y", "1g", 0.5, 0, 0.5], ["Te", "2m", 0.2386, 0, 0.7048], ["Te", "2n", 0.2693, 0.5, 0.2971]], "relaxed_in": "r²SCAN+rVV10", "starting_structure": "a calculated one from the Alexandria database"}, "ground_state": {"method": "r²SCAN+rVV10", "program": "our DFT code", "energy_above_hull_meV_per_atom": 1, "magnetic_order_without_4f_moments": "none"}, "notes_on_the_results": {"notes": ["The conduction band comes within 0.02 eV of its bottom at Γ too.", "Two bands meet at the valence top, to within 5 meV.", "The remaining notes are on the crystal's structure and ground state.", "The ground state's band edges weren't searched for again with spin–orbit coupling, so its gap with that may be too wide."]}, "run_times": {"this_property": ["Our DFT code, r²SCAN+rVV10 single point with band energies (8 atoms, 32 k-points, bands at 52 k-points): 27 s on 4 vCPUs (Intel Xeon).", "Our DFT code, r²SCAN+rVV10 single point with band energies, 5 runs (8 atoms, 32 k-points): from 13 s (bands at 256 k-points) to 24 s (bands at 320 k-points) on 16 vCPUs (Intel Xeon), summing to 86 s.", "BoltzTraP2, band interpolation and Boltzmann transport (8 atoms, 5 bands, 811 irreducible k-points): 51 s on 4 vCPUs (AMD EPYC).", "Together these used 28 vCPU-minutes."]}}